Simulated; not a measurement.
{"formula": "LiBaNpN3", "space_group": "Cmcm", "property": "orbital make-up of the electronic states", "method": {"name": "r²SCAN, with Löwdin's projections of the states", "program": "our DFT code", "known_error": "In our tests on 61 crystals, our DFT code and VASP agreed within 0.05 eV on a centre and 1 point on a share nine times in ten, but another choice of orbitals often changes a share by 10 to 60% of itself, and typically moves a centre by 0.1 eV, or by 0.3 for an early metal's d and 0.7 for a metal's p."}, "notes": ["Our DFT code projects the states on free atoms' orbitals, made orthogonal by Löwdin's method, and our own script averages over energy, so counts and shares are approximate.", "A shell's centre is the mean energy of the middle 80% of its filled states, over all its element's atoms, and its marks are the means around their 10% and 90% points. Its count includes its share of the bonds, so a formally empty shell has one too.", "What a shell has below the lowest energy that is counted, as in the 2s bands of N, O and F, is left out, so its count can be short.", "Energies are from the valence-band top, and states are counted down to −12 eV, or −17 for Ba 5p. A shell may have gaps between its marks, so its centre is a mean and needn't be a level. Weight in a distant band can pull a mark far out, and the centre too.", "In reality the 5f states of Np are much changed by spin–orbit coupling and by correlation, which are left out, so their figures are only a rough guide.", "The shares of the highest filled and the lowest empty state are means over any states that are degenerate with them. Those within 0.3 eV can differ, since a flatter band nearby can outweigh that state.", "The rest of the states lies in shells that aren't named, such as most elements' outer s, or in no orbital, as between the atoms. Most metals' empty p shells aren't projected on, so their neighbours' counts and shares take in part of that weight.", "The empty d shell of Ba is projected on for the shares, and not for the counts.", "The d shells of Ba and Np are wide enough to take in part of the neighbours' states, so their weight in the filled states can be too high.", "These states are calculated without spin–orbit coupling, which would split Ba 5p.", "The remaining notes are on the crystal's structure and ground state.", "A partly filled 5f shell has several states in r²SCAN, and a calculation can end in one that is up to 0.1 eV per atom above the lowest, with another gap and another ranking of the magnetic orders.", "The ground state's moments on neptunium are the spins alone, without the orbital moments that spin–orbit coupling brings. The real moments on neptunium, and their order, may be quite different, or they may vanish.", "r²SCAN puts the filled 5f levels of neptunium too high and the empty ones too low, so the real gap may be much wider than r²SCAN's.", "With spin–orbit coupling a gap in r²SCAN is usually too narrow, so it needn't be nearer the real one than the gap without.", "r²SCAN can choose the wrong magnetic order, or give one to a crystal that really has none."], "values": {"filled_shells": {"Ba 5p": {"electrons_per_atom": 5.9, "centre_eV": -12.36, "lower_mark_eV": -13.6, "upper_mark_eV": -11.1}, "Np 6d": {"electrons_per_atom": 2.0, "centre_eV": -2.87, "lower_mark_eV": -5.7, "upper_mark_eV": -1.4}, "Np 5f": {"electrons_per_atom": 3.8, "centre_eV": -1.22, "lower_mark_eV": -2.6, "upper_mark_eV": -0.2}, "N 2p": {"electrons_per_atom": 4.0, "centre_eV": -1.98, "lower_mark_eV": -3.3, "upper_mark_eV": -0.9}}, "shares_within_0.3_eV_of_the_valence_band_top_percent": {"Np 5f": 87, "N 2p": 10, "Ba 5d": 1, "the rest": 2}, "shares_within_0.3_eV_of_the_conduction_band_bottom_percent": {"Np 5f": 87, "N 2p": 5, "Ba 5d": 4, "Np 6d": 2, "the rest": 2}, "shares_of_the_highest_filled_state_percent": {"Np 5f": 57, "N 2p": 35, "Ba 5d": 2, "the rest": 6}, "shares_of_the_lowest_empty_state_percent": {"Np 5f": 89, "N 2p": 5, "Ba 5d": 2, "the rest": 4}}, "structure": {"cell": {"a": 3.495, "b": 11.859, "c": 8.578}, "sites": [["Li", "4c", 0, 0.4628, 0.25], ["Ba", "4c", 0, 0.7316, 0.25], ["Np", "4a", 0, 0, 0], ["N", "4c", 0, 0.0446, 0.25], ["N", "8f", 0, 0.3929, 0.0423]], "relaxed_in": "r²SCAN", "starting_structure": "a calculated one from the Alexandria database"}, "ground_state": {"method": "r²SCAN", "program": "our DFT code", "energy_above_hull_meV_per_atom": 0, "magnetic_order": "antiferromagnetic"}, "notes_on_the_results": {"notes": ["The highest energy at which Ba 5p holds most of the states is −11.68 eV, with no empty range between that and the next filled states."]}, "run_times": {"this_property": ["Our DFT code, r²SCAN single point with density of states, 2 runs (24 atoms, 60 k-points, 630-point k-mesh for the density of states, spin-polarised): 2.0 to 2.6 min each on 16 vCPUs (Intel Xeon).", "Of these, the runs added for the analysis of the shells (methods run: r²SCAN) used 33 vCPU-minutes.", "Of these, the runs added for the analysis of the band edges (methods run: r²SCAN) used 42 vCPU-minutes.", "A calculation may also rest on runs that weren't added for it."]}}